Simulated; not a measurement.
{"formula": "LaInGeSe4", "space_group": "P2_1", "property": "band gap under pressure", "method": {"name": "r²SCAN+rVV10, from cells of slightly less and more volume with the shape and atoms relaxed, at 0 K", "program": "dft", "known_error": "In our tests of r²SCAN on nine mostly stiff crystals without moments, the gap's dE/d ln V was on average 1.0 eV from the measured one and its dE/dP 7 meV per GPa, though a soft crystal's error per GPa can be many times that."}, "notes": ["The remaining notes are on the crystal's structure and ground state.", "The gap in r²SCAN+rVV10 is typically 20 to 30% too narrow, by our tests."], "values": {"gap_slope_with_pressure_meV_per_GPa": -131, "gap_slope_with_log_volume_eV": 3.2, "least_direct_gap_slope_with_log_volume_eV": 1.82, "hydrostatic_bulk_modulus_GPa": 24.4}, "structure": {"cell": {"a": 6.873, "b": 7.046, "c": 8.628, "beta": 107.65}, "sites": [["La", "2a", 0.2317, 0, 0.0564], ["In", "2a", 0.2707, 0.9546, 0.5669], ["Ge", "2a", 0.2169, 0.5259, 0.8073], ["Se", "2a", 0.0089, 0.2539, 0.7678], ["Se", "2a", 0.0261, 0.2739, 0.2442], ["Se", "2a", 0.4151, 0.5683, 0.0836], ["Se", "2a", 0.4182, 0.5396, 0.6311]], "relaxed_in": "r²SCAN+rVV10", "starting_structure": "a calculated one from the Open Quantum Materials Database"}, "ground_state": {"method": "r²SCAN+rVV10", "program": "dft", "energy_above_hull_meV_per_atom": 120, "band_gap_eV": 1.17, "magnetic_order": "none"}, "notes_on_the_results": {"notes": ["With 2% less and more volume (steps of 0.02 in ln V), and the shape and atoms relaxed, the pressure changes by +0.52 and −0.45 GPa, which is a bulk modulus of 24.4 GPa. Each 1% of volume changes a by 0.21%, b by 0.33% and c by 0.44%, and the angles too.", "The r²SCAN+rVV10 gap changes by −69 meV when squeezed and by +59 meV when stretched, so dE/d ln V is 3.20 eV and dE/dP is −131.0 meV per GPa.", "The least direct gap changes by −36 meV when squeezed and by +37 meV when stretched, so its dE/d ln V is 1.82 eV and its dE/dP is −74.7 meV per GPa."]}, "run_times": {"this_property": ["r²SCAN+rVV10 relaxation in a fixed cell, 7 runs (14 atoms, 96 k-points): from 34 s (3 steps) to 1.9 min (6 steps) on 16 vCPUs (Intel Xeon), summing to 8.4 min.", "r²SCAN+rVV10 single point with band energies, 3 runs (14 atoms, 24 k-points): from 17 s (bands at 52 k-points) to 29 s (bands at 41 k-points) on 16 vCPUs (Intel Xeon), summing to 64 s.", "Together these used 2.5 vCPU-hours."]}}